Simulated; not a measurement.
{"formula": "Sr2V2O7", "space_group": "C2/m", "property": "point defect", "of": {"defect": "Cl on O's site", "site": ["O", "2c", 0, 0, 0.5]}, "method": {"name": "HSE06 supercell at one k-point, with the atoms held where r²SCAN left them after a search in PBEsol, and corrected for its size", "program": "VASP 6.6.1, with our DFT code for the band gap and the permittivities, and pydefect 0.10.1 for the correction"}, "notes": ["Only the nearest neighbours are listed, so longer bonds may be left out.", "In such a compound of V, HSE06's gap may be too wide as well as too narrow, and the levels' depths err with it.", "The remaining notes are on the crystal's structure and ground state.", "In our tests on thirteen oxides of pentavalent V, the gap in r²SCAN was from 13% narrower than the measured one to 30% wider, and more often wider."], "caution": "Some of these results are doubtful; see the notes after them.", "structure": {"cell": {"a": 7.604, "b": 9.711, "c": 4.994, "beta": 101.29}, "sites": [["Sr", "4g", 0, 0.3012, 0], ["V", "4i", 0.2186, 0, 0.4168], ["O", "2c", 0, 0, 0.5], ["O", "4i", 0.3717, 0, 0.7096], ["O", "8j", 0.2408, 0.143, 0.2331]], "relaxed_in": "r²SCAN", "starting_structure": "a calculated one from the Alexandria database"}, "values": {"host_band_gap_eV": 4.89, "stable_charges": [1, 0], "further_charges_may_be_stable": true, "transition_levels": [{"charges": "+1/0", "above_valence_band_eV": 3.72, "below_conduction_band_eV": 1.17}]}, "ground_state": {"method": "r²SCAN", "program": "our DFT code", "energy_above_hull_meV_per_atom": 26, "magnetic_order": "none"}, "notes_on_the_results": {"notes": ["Charges from +1 to −1 were calculated, in a supercell of 55 atoms whose images lie 9.7 Å apart. There, at one mean-value k-point, away from Γ, VASP relaxed eleven defect structures with PBEsol, and then, with r²SCAN, the best at each charge that the defect held. A relaxation stops, often at its first step in the second functional, once it is predicted to gain under 4 meV more in the first or 8 meV in the second, and that gain is counted. One that runs out of steps may have up to 50 meV left. The size correction (after Kumagai and Oba) uses a static permittivity of 7.9 to 9.2 by axis. Of three sites it is on the one that is lowest at a charge of +1, by 0.11 and 0.29 eV in PBEsol. Its other charges were started only there, and on another site its levels may differ.", "VASP then ran HSE06 on two of the defect's structures and on the perfect cell, with the atoms held. Those are the states that were stable in r²SCAN or might become so, and the hybrid hasn't tested any other charge. The valence-band top is the perfect cell's highest level, moved by r²SCAN's step from its k-point to the true top, and the gap of 4.9 eV is HSE06's by our DFT code.", "As the Fermi level rises through the gap, the defect's charge goes from +1 to 0. (+1/0) lies 3.72 eV above the valence-band top and 1.17 eV below the conduction-band bottom. No negative state was found to be stable in the gap (but no starting structure put a second electron into the first one's distortion).", "Counting from the valence-band top, the study from r²SCAN's energies, in the same gap, has (+1/0) at 3.61 eV. That study's energy at a charge of 0 isn't plain r²SCAN's, whose self-interaction tends to spread a carrier. The trapped electron's energy is taken from its orbital, as calculated in the same structure without that carrier.", "At a charge of +1, it has 2 V at 2.41 to 2.91 Å and 2 O at 2.90 to 2.93 Å, where O had 2 V at 1.79 Å and 2 O at 2.82 Å, and one V atom has moved 1.0 Å away from the defect's site. At a charge of 0, with one unpaired electron and 87% of the atoms' spin on one V, it has 2 V at 2.41 to 2.83 Å, 1 O at 2.92 Å and 1 Sr at 3.29 Å, where O had 2 V at 1.79 Å and 1 O at 2.83 Å, and lies 0.3 Å off the site, and one V atom has moved 1.0 Å away from the defect's site.", "At a charge of 0, HSE06 leaves a force of 0.9 eV/Å, net of any in the perfect cell, on an atom, so that state might gain up to some tenths of an eV by relaxing. With self-interaction taken out, the study in r²SCAN traps an electron 1.28 eV from the conduction-band bottom, at a charge of 0. Methods can differ by half an eV or more on such a carrier, even on one structure.", "The remaining notes are on the crystal's structure and ground state.", "The crystal lies 26 meV per atom above another structure of this formula, in space group P4_1."], "on_the_method": {"known_error": "Twenty donors' levels were 0.13 eV from measured ones on average, but the eight deeper than 0.1 eV were 0.3 off and the worst 1.2."}}, "run_times": {"this_property": ["Our DFT code, r²SCAN single point (11 atoms, 48 k-points): 9 s on 4 vCPUs (AMD EPYC).", "Our DFT code, HSE06 single point with band energies (11 atoms, 36 k-points, bands at 4 k-points): 41 s on 16 vCPUs (AMD EPYC).", "Our DFT code, r²SCAN single point with band energies (11 atoms, 135 k-points, bands at 4 k-points): 10 s on 4 vCPUs (AMD EPYC).", "Our DFT code, r²SCAN DFPT Γ-point phonons, permittivity and Born charges with their ground state (11 atoms, 48 k-points, further k-points of its own for the field's response): 23 s on 16 vCPUs (AMD EPYC).", "pydefect, finite-size charge corrections, 18 runs: 2 to 3 s each on 4 vCPUs, summing to 37 s.", "Its runs, timed or not, include those on the perfect crystal, and the semilocal search for the defect's structures."]}}